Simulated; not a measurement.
{"material": "amorphous SiO₂/largely crystalline HfO₂ with an oxide layer of 50% Po and 50% Ti", "family": "dipole layers between amorphous silica and largely crystalline hafnia", "design": {"dopant": "Po", "codopant": "Ti", "share": 50}, "added_cations_1e14_per_cm2": {"Po": 3.63, "Ti": 3.63}, "method": "Learned potentials made this structure. NEP89 quenched the two films, and PET-MAD relaxed them, and then, with every mass set to 25 u, melted the middle of the stack at 5000 K, held it at 3200 K for 4.5 ps, cooled it to 1400 K in 9 ps and then to 100 K, and relaxed it. r²SCAN at 500 eV (PAW, Γ point, dipole correction) then relaxed it for up to 12 steps, towards 0.12 eV/Å. Atoms tagged 0 stayed where the potentials put them, and those tagged 2 moved as one body. The undoped stacks' and crystalline oxides' values were calculated beforehand in the DFT code, with the same PAW files. A threshold shift is the vacuum step of a blank, which is the same stack with a layer of HfO₂, less this stack's.", "check_against_measurements": "This method missed its check: for six elements, differences between mean shifts were 0.32 V off, where 0.25 was allowed and predicting no change gives 0.44. That supports a large change's direction, and not its size. The other quantities are unchecked. No measured shift was compared for Po. Measured with Ti alone, in other stacks: about +0.25 V for 1 nm of its oxide (Maeng et al., Applied Physics Letters 96, 082905, 2010).", "limits": "There is no silicon channel, gate metal or fixed charge, and the layer was put at the interface by hand. The potentials have no explicit long-range electrostatics. PET-MAD's energies favour large dipoles more than r²SCAN's do, so it probably exaggerates differences between layers. The slab's free faces can set its gap. The melt's height is fixed by an assumed volume for each oxide, which the added thickness mostly repeats.", "note": "This is one small glass. Its step scatters from glass to glass by 0.6 to 1.2 V, depending on the layer, so only the mean of many is a prediction. A state's shares are as the DFT code divides it among the atoms, and another division would give other shares.", "zero_of_the_shifts": "The blank only adds HfO₂ to HfO₂, which should shift nothing, yet its vacuum step lies 0.26 ± 0.05 V from that of the stack with no layer, for an unknown cause. So the zero of these shifts is unsure by about that much, and those from the blank were mostly more negative than the measured ones.", "threshold_shift_of_all_cells_V": {"mean": -0.823, "standard_error": 0.069, "cells": 125, "mean_from_the_stack_with_no_layer": -0.55}, "r2SCAN": {"vacuum_step_hafnia_less_silica_eV": -0.667, "slab_gap_eV": 3.169, "highest_filled_state_shares": {"O": 0.94, "Si": 0.0, "Hf": 0.05, "Po": 0.0, "Ti": 0.01}, "lowest_empty_state_shares": {"O": 0.44, "Si": 0.05, "Hf": 0.0, "Po": 0.41, "Ti": 0.09}, "threshold_shift_V": -0.892, "largest_force_left_eV_per_angstrom": 0.31, "dopants": {"Po": {"effective_coordination_number": 3.25, "oxygen_bond_angstrom": 2.043, "share_of_its_oxygens_on_Si": 0.69, "share_of_its_oxygens_on_Hf": 0.15}, "Ti": {"effective_coordination_number": 4.69, "oxygen_bond_angstrom": 1.888, "share_of_its_oxygens_on_Si": 0.17, "share_of_its_oxygens_on_Hf": 0.78}}, "Si_O_Si_bridges": 41, "oxygens_on_one_Si": 14, "O_O_bonds": 0}, "structure_from_the_learned_potentials": {"cell_angstrom": [10.5, 10.5, 29.0], "elements": "O O Si O O O O Si Si O O Si O O O Si O O Si Si Si O O Si O O O Si O O Si Si O O O O O Si Si O O O Si Si O O Si O O Si O O O O O O O O O Si O Si Si O O O O Si Si O O Si O Hf O Hf O Hf Hf O O Hf Hf O O O O Hf O O O O O O O Hf O Hf O Hf O Hf O O Hf O O Hf O O O Hf O Hf O O O O O Hf O O O Hf O O O O Hf Hf O Hf Hf Hf O O O Hf O O O O O Hf O Po O Po O O O O O Ti Ti O Po Po O O Ti O O O O O Ti O", "tags": "011101000101001110010010000011001100010010101110111010100001101011110111112211121121222211222112111112122111222222221111121112121221121222211222111111111111111111111111", "positions_angstrom": [[2.293, 9.936, 7.049], [7.592, 0.654, 10.107], [6.134, 8.06, 11.759], [3.381, 2.882, 10.435], [10.026, 10.475, 7.254], [9.743, 7.983, 13.678], [7.614, 9.796, 5.945], [3.198, 8.731, 6.455], [0.568, 2.601, 8.522], [4.684, 4.543, 13.314], [9.346, 1.275, 5.157], [4.18, 10.196, 11.497], [1.461, 1.271, 8.53], [9.196, 4.045, 5.289], [9.072, 1.993, 11.893], [7.035, 6.953, 9.298], [5.3, 6.331, 15.175], [6.15, 9.936, 8.101], [1.002, 10.329, 7.948], [6.891, 4.482, 10.918], [3.392, 6.002, 7.331], [3.493, 7.612, 7.607], [7.588, 5.825, 10.371], [0.441, 7.893, 5.654], [5.853, 1.203, 6.139], [0.282, 7.858, 7.296], [1.754, 5.787, 7.397], [6.083, 5.442, 6.596], [8.361, 7.889, 9.3], [4.915, 0.185, 10.168], [0.398, 6.431, 8.106], [9.341, 2.633, 6.078], [5.318, 4.581, 10.558], [3.851, 1.056, 12.332], [2.081, 8.043, 5.382], [0.166, 2.857, 6.98], [4.703, 9.292, 5.973], [3.832, 4.391, 9.934], [6.062, 10.117, 6.484], [10.09, 9.16, 5.073], [1.45, 1.907, 18.136], [6.029, 2.026, 8.6], [4.864, 6.135, 13.649], [9.2, 10.286, 5.849], [0.956, 9.526, 9.362], [1.093, 3.895, 9.295], [1.286, 10.094, 10.841], [9.614, 5.577, 7.511], [1.646, 6.785, 15.278], [2.73, 2.103, 11.706], [9.741, 2.086, 9.337], [6.267, 6.156, 8.039], [2.699, 5.335, 10.656], [4.55, 5.86, 6.13], [2.742, 9.452, 11.265], [10.116, 6.56, 5.142], [7.469, 5.895, 5.823], [5.995, 3.833, 6.6], [8.076, 2.392, 7.058], [6.196, 0.554, 9.27], [5.105, 9.183, 12.322], [9.087, 5.544, 5.934], [8.522, 1.981, 10.347], [3.85, 4.76, 8.3], [0.01, 9.561, 11.697], [0.158, 4.771, 11.71], [5.866, 7.729, 10.188], [1.096, 5.044, 10.468], [6.465, 2.39, 7.082], [7.59, 3.274, 10.146], [0.512, 6.418, 9.707], [9.647, 8.942, 14.987], [2.89, 1.894, 20.171], [8.061, 0.643, 19.684], [4.652, 0.418, 21.917], [8.144, 1.68, 23.496], [4.432, 4.313, 18.431], [1.239, 5.905, 19.814], [7.836, 1.201, 15.864], [6.39, 2.831, 23.925], [2.61, 1.164, 15.843], [6.449, 8.284, 18.69], [9.89, 4.266, 22.394], [9.934, 9.772, 20.229], [4.651, 5.668, 21.912], [9.897, 0.39, 23.87], [1.14, 0.424, 21.913], [4.646, 6.928, 23.494], [9.777, 1.762, 19.544], [9.632, 7.909, 16.282], [9.9, 8.081, 23.923], [8.147, 8.396, 22.11], [4.649, 8.395, 22.105], [6.336, 7.041, 20.21], [2.361, 3.003, 13.025], [4.645, 1.68, 23.496], [6.31, 1.752, 19.974], [4.583, 5.904, 19.82], [6.401, 4.498, 20.199], [6.354, 3.226, 18.52], [0.773, 6.962, 18.029], [1.142, 1.681, 23.495], [4.345, 1.753, 18.082], [1.141, 3.148, 22.104], [1.143, 6.931, 23.49], [8.094, 9.617, 18.333], [3.509, 6.943, 13.287], [10.1, 3.34, 18.175], [6.4, 0.39, 23.868], [4.644, 3.142, 22.102], [2.893, 5.638, 23.856], [9.897, 9.518, 22.397], [8.14, 5.674, 21.913], [2.892, 4.261, 22.391], [8.141, 3.147, 22.106], [1.135, 5.671, 21.91], [9.946, 1.776, 16.515], [1.396, 4.332, 18.434], [5.235, 6.705, 17.924], [9.791, 8.402, 18.602], [8.194, 4.164, 18.432], [2.894, 8.078, 23.922], [2.84, 9.901, 20.209], [4.585, 0.487, 19.791], [7.563, 1.676, 17.814], [6.395, 5.638, 23.869], [2.932, 6.957, 19.818], [6.394, 8.08, 23.927], [4.315, 0.218, 16.525], [6.4, 9.514, 22.399], [8.152, 0.423, 21.915], [1.147, 0.56, 19.765], [8.216, 5.725, 19.814], [6.393, 4.265, 22.396], [3.679, 9.044, 15.552], [9.892, 2.832, 23.923], [2.894, 0.389, 23.864], [8.146, 6.928, 23.498], [2.893, 2.83, 23.921], [2.914, 4.465, 20.334], [9.939, 7.055, 20.113], [1.146, 8.398, 22.1], [9.89, 5.64, 23.866], [2.897, 9.514, 22.396], [3.378, 4.371, 15.876], [9.346, 7.856, 11.465], [8.432, 9.974, 15.139], [3.904, 3.046, 14.472], [5.846, 0.898, 15.588], [7.61, 8.716, 12.009], [6.35, 9.724, 20.259], [8.063, 2.542, 14.493], [7.367, 4.316, 12.48], [4.935, 5.295, 16.652], [0.266, 6.382, 16.402], [0.538, 9.841, 15.212], [2.359, 8.347, 14.229], [9.149, 3.581, 13.148], [8.129, 7.114, 18.332], [1.476, 1.183, 11.212], [2.891, 3.136, 18.859], [6.136, 4.016, 16.574], [9.963, 4.508, 20.169], [6.0, 6.724, 12.648], [4.947, 9.685, 18.134], [10.124, 4.744, 16.528], [0.927, 0.711, 16.577], [0.738, 9.959, 17.988]]}, "structure_after_r2SCAN": {"cell_angstrom": [10.5, 10.5, 29.0], "elements": "O O Si O O O O Si Si O O Si O O O Si O O Si Si Si O O Si O O O Si O O Si Si O O O O O Si Si O O O Si Si O O Si O O Si O O O O O O O O O Si O Si Si O O O O Si Si O O Si O Hf O Hf O Hf Hf O O Hf Hf O O O O Hf O O O O O O O Hf O Hf O Hf O Hf O O Hf O O Hf O O O Hf O Hf O O O O O Hf O O O Hf O O O O Hf Hf O Hf Hf Hf O O O Hf O O O O O Hf O Po O Po O O O O O Ti Ti O Po Po O O Ti O O O O O Ti O", "tags": "011101000101001110010010000011001100010010101110111010100001101011110111112211121121222211222112111112122111222222221111121112121221121222211222111111111111111111111111", "positions_angstrom": [[2.293, 9.936, 7.049], [7.616, 0.633, 10.085], [6.038, 7.945, 11.774], [3.296, 2.802, 10.365], [10.026, 10.475, 7.254], [9.479, 7.522, 13.547], [7.614, 9.796, 5.945], [3.198, 8.731, 6.455], [0.568, 2.601, 8.522], [4.592, 4.299, 13.209], [9.346, 1.275, 5.157], [4.167, 10.113, 11.479], [1.461, 1.271, 8.53], [9.196, 4.045, 5.289], [9.091, 1.938, 11.898], [6.973, 6.932, 9.308], [4.993, 6.05, 15.113], [6.15, 9.936, 8.101], [1.002, 10.329, 7.948], [6.845, 4.432, 10.944], [3.392, 6.002, 7.331], [3.493, 7.612, 7.607], [7.517, 5.799, 10.401], [0.441, 7.893, 5.654], [5.853, 1.203, 6.139], [0.282, 7.858, 7.296], [1.754, 5.787, 7.397], [6.083, 5.442, 6.596], [8.304, 7.832, 9.264], [4.965, 0.152, 10.202], [0.398, 6.431, 8.106], [9.341, 2.633, 6.078], [5.279, 4.479, 10.538], [3.769, 0.982, 12.276], [2.081, 8.043, 5.382], [0.166, 2.857, 6.98], [4.703, 9.292, 5.973], [3.782, 4.326, 9.923], [6.062, 10.117, 6.484], [10.09, 9.16, 5.073], [0.97, 1.361, 17.965], [6.029, 2.026, 8.6], [4.65, 5.913, 13.552], [9.2, 10.286, 5.849], [0.908, 9.483, 9.322], [1.031, 3.902, 9.319], [1.259, 9.912, 10.832], [9.614, 5.577, 7.511], [1.25, 6.38, 15.084], [2.624, 1.985, 11.61], [9.739, 2.07, 9.324], [6.267, 6.156, 8.039], [2.665, 5.269, 10.658], [4.55, 5.86, 6.13], [2.759, 9.339, 11.183], [10.116, 6.56, 5.142], [7.469, 5.895, 5.823], [5.995, 3.833, 6.6], [8.076, 2.392, 7.058], [6.21, 0.549, 9.273], [5.062, 9.112, 12.347], [9.087, 5.544, 5.934], [8.54, 1.957, 10.354], [3.85, 4.76, 8.3], [0.095, 9.2, 11.711], [0.046, 4.896, 11.721], [5.773, 7.659, 10.185], [1.042, 5.047, 10.504], [6.465, 2.39, 7.082], [7.601, 3.251, 10.184], [0.523, 6.437, 9.699], [9.275, 8.49, 14.84], [2.42, 1.347, 19.956], [7.567, 0.109, 19.472], [4.133, -0.161, 21.69], [7.625, 1.101, 23.269], [3.917, 3.835, 18.197], [0.704, 5.344, 19.595], [7.418, 0.758, 15.623], [5.871, 2.252, 23.698], [2.166, 0.693, 15.695], [5.942, 7.78, 18.492], [9.371, 3.686, 22.166], [9.425, 9.228, 19.997], [4.132, 5.089, 21.684], [9.378, -0.19, 23.643], [0.621, -0.156, 21.685], [4.127, 6.348, 23.266], [9.262, 1.231, 19.293], [9.198, 7.439, 16.109], [9.38, 7.502, 23.696], [7.628, 7.817, 21.882], [4.13, 7.816, 21.877], [5.847, 6.492, 19.993], [2.212, 2.88, 12.903], [4.126, 1.101, 23.269], [5.817, 1.22, 19.715], [4.056, 5.378, 19.628], [5.879, 3.937, 19.947], [5.817, 2.697, 18.27], [0.278, 6.409, 17.815], [0.622, 1.102, 23.267], [3.886, 1.292, 17.86], [0.622, 2.568, 21.876], [0.624, 6.352, 23.262], [7.59, 9.108, 18.108], [3.261, 6.638, 13.155], [9.551, 2.818, 17.968], [5.881, -0.189, 23.64], [4.125, 2.563, 21.874], [2.374, 5.059, 23.628], [9.378, 8.938, 22.169], [7.62, 5.094, 21.685], [2.373, 3.682, 22.163], [7.622, 2.567, 21.878], [0.616, 5.092, 21.682], [9.494, 1.297, 16.28], [0.865, 3.784, 18.182], [4.657, 6.266, 17.772], [9.279, 7.868, 18.368], [7.664, 3.686, 18.139], [2.375, 7.499, 23.694], [2.341, 9.352, 19.956], [4.082, -0.039, 19.573], [7.098, 1.191, 17.557], [5.876, 5.059, 23.642], [2.39, 6.394, 19.633], [5.875, 7.501, 23.699], [3.9, -0.209, 16.287], [5.88, 8.934, 22.171], [7.633, -0.156, 21.687], [0.658, -0.012, 19.555], [7.676, 5.206, 19.584], [5.874, 3.686, 22.168], [3.251, 8.642, 15.306], [9.372, 2.253, 23.696], [2.375, -0.19, 23.636], [7.626, 6.349, 23.27], [2.374, 2.25, 23.694], [2.382, 3.906, 20.101], [9.407, 6.5, 19.872], [0.627, 7.818, 21.872], [9.371, 5.06, 23.638], [2.378, 8.934, 22.169], [2.914, 4.161, 15.591], [9.255, 7.594, 11.397], [8.048, 9.523, 14.928], [3.736, 2.853, 14.348], [5.424, 0.496, 15.322], [7.551, 8.502, 11.965], [5.832, 9.184, 20.041], [7.68, 2.206, 14.304], [7.312, 4.296, 12.514], [4.438, 4.927, 16.47], [-0.153, 5.888, 16.158], [0.168, 9.358, 15.034], [1.951, 7.911, 14.013], [8.922, 3.377, 13.286], [7.6, 6.6, 18.096], [1.395, 1.011, 11.169], [2.388, 2.612, 18.655], [5.518, 3.505, 16.262], [9.431, 3.944, 19.914], [5.806, 6.597, 12.632], [4.485, 9.225, 17.887], [9.658, 4.255, 16.152], [0.502, 0.236, 16.401], [0.23, 9.436, 17.77]]}, "run_times": ["melt and quench of 2 cells with the learned potential PET-MAD, 64 runs (168 atoms): 2,137 to 4,847 s each on 4 vCPUs (AMD EPYC, Intel Xeon).", "r²SCAN relaxation, 127 runs (168 atoms): 443 to 2,405 s each on 16 vCPUs (AMD EPYC, Intel Xeon).", "HSE06 single point, 4 runs (168 atoms): 873 to 1,854 s each on 16 vCPUs (AMD EPYC, Intel Xeon)."]}